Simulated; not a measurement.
{"formula": "SnB4O7", "space_group": "Pmn2_1", "property": "orbital make-up of the electronic states", "method": {"name": "r²SCAN, with Löwdin's projections of the states", "program": "our DFT code", "known_error": "In our tests on 61 crystals, our DFT code and VASP agreed within 0.05 eV on a centre and 1 point on a share nine times in ten, but another choice of orbitals often changes a share by 10 to 60% of itself, and typically moves a centre by 0.1 eV, or by 0.3 for an early metal's d and 0.7 for a metal's p."}, "notes": ["Our DFT code projects the states on free atoms' orbitals, made orthogonal by Löwdin's method, and our own script averages over energy, so counts and shares are approximate.", "A shell's centre is the mean energy of the middle 80% of its filled states, over all its element's atoms, and its marks are the means around their 10% and 90% points. Its count includes its share of the bonds, so a formally empty shell has one too.", "What a shell has below the lowest energy that is counted, as in the 2s bands of N, O and F, is left out, so its count can be short.", "Energies are from the valence-band top, and states are counted down to −12 eV, or −17 for Sn 5s. A shell may have gaps between its marks, so its centre is a mean and needn't be a level. Weight in a distant band can pull a mark far out, and the centre too.", "The shares of the highest filled and the lowest empty state are means over any states that are degenerate with them. Those within 0.3 eV can differ, since a flatter band nearby can outweigh that state.", "The rest of the states lies in shells that aren't named, such as most elements' outer s, or in no orbital, as between the atoms.", "These states are calculated without spin–orbit coupling, which would split Sn 5p.", "The remaining notes are on the crystal's structure and ground state.", "The measured crystal that matches it was made under high pressure, and may be only metastable at normal pressure.", "The gap in r²SCAN is typically 20 to 30% too narrow, by our tests."], "values": {"filled_shells": {"Sn 5s": {"electrons_per_atom": 1.8, "centre_eV": -3.52, "lower_mark_eV": -7.8, "upper_mark_eV": -0.4}, "Sn 5p": {"electrons_per_atom": 0.9, "centre_eV": -4.02, "lower_mark_eV": -7.0, "upper_mark_eV": -0.9}, "B 2p": {"electrons_per_atom": 1.1, "centre_eV": -7.37, "lower_mark_eV": -9.6, "upper_mark_eV": -4.2}, "O 2p": {"electrons_per_atom": 4.9, "centre_eV": -5.0, "lower_mark_eV": -9.4, "upper_mark_eV": -2.1}}, "shares_within_0.3_eV_of_the_valence_band_top_percent": {"O 2p": 53, "Sn 5s": 37, "Sn 5p": 6, "B 2p": 1, "the rest": 2}, "shares_within_0.3_eV_of_the_conduction_band_bottom_percent": {"Sn 5p": 77, "O 2p": 6, "B 2p": 4, "the rest": 13}, "shares_of_the_highest_filled_state_percent": {"O 2p": 55, "Sn 5s": 37, "Sn 5p": 6, "the rest": 1}, "shares_of_the_lowest_empty_state_percent": {"Sn 5p": 77, "B 2p": 5, "O 2p": 4, "the rest": 14}}, "structure": {"cell": {"a": 10.873, "b": 4.451, "c": 4.237}, "sites": [["Sn", "2a", 0, 0.1712, 0], ["B", "4b", 0.1226, 0.6721, 0.4445], ["B", "4b", 0.2489, 0.8239, 0.9137], ["O", "2a", 0, 0.7679, 0.3354], ["O", "4b", 0.1382, 0.7273, 0.7739], ["O", "4b", 0.143, 0.359, 0.364], ["O", "4b", 0.2189, 0.8713, 0.2679]], "relaxed_in": "r²SCAN", "starting_structure": "a measured one from the Crystallography Open Database"}, "ground_state": {"method": "r²SCAN", "program": "our DFT code", "energy_above_hull_meV_per_atom": 0, "magnetic_order": "none"}, "run_times": {"this_property": ["Our DFT code, r²SCAN single point with density of states (24 atoms, 108 k-points, 845-point k-mesh for the density of states): 50 s on 16 vCPUs (AMD EPYC)."]}}